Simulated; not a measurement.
{"formula": "C10H8Hg2N6S4", "space_group": "C2/c", "property": "spin–orbit splittings at the band edges", "method": {"name": "r²SCAN with spin–orbit coupling", "program": "dft", "known_error": "In our tests on 11 semiconductors with no atom heavier than tellurium, r²SCAN's split-off energies were typically 5% under the measured ones (in Carrier and Wei, arXiv:cond-mat/0403409), while its gaps are usually too narrow, and its spin splittings have had only one test against measurement (Sakano et al., arXiv:1205.3005)."}, "notes": ["The bands, and so the gap, were made self-consistent with spin–orbit coupling, with no atom moved.", "The crystal has an inversion, which with time reversal keeps every level twofold, so no band's spins are split.", "Coordinates of k are in the reciprocal axes of the conventional cell.", "The remaining notes are on the crystal's structure and ground state.", "The gap in r²SCAN+rVV10 is typically 20 to 30% too narrow, by our tests."], "structure": {"cell": {"a": 15.035, "b": 10.894, "c": 11.133, "beta": 114.55}, "sites": [["Hg", "8f", 0.2395, 0.0893, 0.1021], ["C", "8f", 0.0598, 0.1637, 0.4542], ["C", "8f", 0.1259, 0.4676, 0.1249], ["C", "8f", 0.1342, 0.0519, 0.7999], ["C", "8f", 0.1596, 0.2077, 0.4801], ["C", "8f", 0.1745, 0.3234, 0.4384], ["N", "8f", 0.1356, 0.3835, 0.0664], ["N", "8f", 0.143, 0.0245, 0.2322], ["N", "8f", 0.2374, 0.1353, 0.5425], ["H", "8f", 0.0104, 0.2403, 0.4433], ["H", "8f", 0.0296, 0.1107, 0.3628], ["H", "8f", 0.0608, 0.1041, 0.5333], ["H", "8f", 0.113, 0.3845, 0.3883], ["S", "8f", 0.1069, 0.4117, 0.7026], ["S", "8f", 0.116, 0.1602, 0.8919]], "relaxed_in": "r²SCAN+rVV10", "starting_structure": "a measured one from the Crystallography Open Database"}, "values": {"r²SCAN_gap_without_the_coupling_eV": 3.06, "r²SCAN_gap_with_the_coupling_eV": 3.06, "valence_top_at": "Γ", "conduction_bottom_at": "near k = (0, 0.08, 0)", "valence_spin_splitting_meV": 0, "valence_spin_splitting_coefficient_α_eV_Å": 0, "conduction_spin_splitting_meV": 0, "conduction_spin_splitting_coefficient_α_eV_Å": 0}, "ground_state": {"method": "r²SCAN+rVV10", "program": "dft", "energy_above_hull_meV_per_atom": 285, "magnetic_order": "none"}, "notes_on_the_results": {"notes": ["Without the coupling, neither edge is a threefold level that lies clear of the other bands, so no split-off energy is given."]}, "run_times": {"this_property": ["r²SCAN single point, 2 runs (60 atoms): 11 s (16 k-points) and 19 s (48 k-points) on 16 vCPUs (AMD EPYC).", "r²SCAN single point with band energies, 2 runs (60 atoms, 16 k-points): 13 s (bands at 5 k-points) and 38 s (bands at 58 k-points) on 16 vCPUs (AMD EPYC).", "r²SCAN+SOC single point with band energies (60 atoms, 16 k-points, with a search for the band edges over many further k-points): 42 s on 16 vCPUs (AMD EPYC).", "Together these used 33 vCPU-minutes."]}}